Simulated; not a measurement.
{"formula": "NaBaSbS3", "space_group": "P2_1/c", "property": "Seebeck coefficient against doping and temperature", "of": {"carriers": "holes"}, "method": {"name": "Boltzmann equation at a constant relaxation time, on r²SCAN's bands with spin–orbit coupling and without rVV10", "program": "The DFT code and BoltzTraP2 26.3.1", "known_error": "In our only tests with gaps over 1 eV in r²SCAN, on three oxides and TiCoSb, whose gaps reach 2.2 eV, it fell short of all 14 measured coefficients, typically by a third. Our checks add no k-points between the lines that a note describes, so a value can occasionally be off by several times what they show, above all where many bands cross near an edge, as in a supercell."}, "notes": ["Each mass is that of one parabolic band with as many holes and the same conductivity or Seebeck coefficient.", "The values without an axis are for grains of all orientations side by side. In so low a symmetry the axes are the conductivity's principal ones, which are found anew at each doping and temperature.", "While one sign of carrier conducts, the coefficient depends on how the relaxation time changes with energy, and not on its length. The second set of values has scattering in proportion to the density of states, which in doped crystals missed measurements by more, nearly always falling short, and sometimes had the wrong sign.", "The highest power factor is sought among the dopings of 10¹⁷ to 10²¹ per cm³ that give the coefficient the carriers' own sign, and leave the Fermi level within 0.5 eV of the gap.", "Doping only moves the Fermi level in the static crystal's bands, which is crude at 10²¹ per cm³. Phonon drag and polarons are left out, and whether the crystal can be so doped or so heated isn't calculated.", "The remaining notes are on the crystal's structure and ground state.", "The gap in r²SCAN+rVV10 is typically 20 to 30% too narrow, by our tests."], "values": {"net_doping_per_cm3": [1e+18, 1e+19, 1e+20, 1e+21], "seebeck_coefficient_microvolt_per_K": {"300 K": [532, 336, 158, 50], "600 K": [638, 440, 248, 86], "900 K": [692, 494, 299, 117]}, "seebeck_coefficient_with_scattering_by_density_of_states_microvolt_per_K": {"300 K": [465, 269, 90, -2], "600 K": [562, 364, 172, 22], "900 K": [622, 424, 229, 56]}, "seebeck_coefficient_by_axis_microvolt_per_K": {"best conducting": {"300 K": [536, 340, 164, 50], "600 K": [641, 443, 251, 80], "900 K": [690, 492, 295, 107]}, "second": {"300 K": [532, 336, 156, 53], "600 K": [639, 441, 250, 97], "900 K": [699, 501, 306, null]}, "third": {"300 K": [515, 319, 137, 41], "600 K": [618, 421, 230, 96], "900 K": [695, 497, 304, 148]}}, "conductivity_over_relaxation_time_1e18_per_ohm_m_s": {"300 K": [0.021, 0.2, 1.8, 9.9], "600 K": [0.014, 0.14, 1.3, 8.1], "900 K": [0.0095, 0.094, 0.91, 6.6]}, "conductivity_over_relaxation_time_by_axis_1e18_per_ohm_m_s": {"best conducting": {"300 K": [0.038, 0.38, 3.4, 20], "600 K": [0.026, 0.26, 2.5, 16], "900 K": [0.018, 0.18, 1.8, 13]}, "second": {"300 K": [0.015, 0.14, 1.3, 6.6], "600 K": [0.0096, 0.095, 0.89, 5.8], "900 K": [0.0068, 0.068, 0.65, null]}, "third": {"300 K": [0.0089, 0.087, 0.73, 2.4], "600 K": [0.0049, 0.049, 0.44, 2.4], "900 K": [0.0033, 0.033, 0.31, 2.2]}}, "fermi_level_below_the_valence_band_top_eV": {"300 K": [-0.1, -0.03, 0.04, 0.17], "600 K": [-0.26, -0.14, -0.02, 0.15], "900 K": [-0.46, -0.28, -0.1, 0.11]}, "conductivity_mass_in_electron_masses": {"300 K": [1.4, 1.4, 1.5, 2.9], "600 K": [2.1, 2.1, 2.2, 3.5], "900 K": [3.0, 3.0, 3.1, 4.3]}, "seebeck_mass_in_electron_masses": {"300 K": [1.3, 1.4, 1.4, 1.7], "600 K": [1.5, 1.5, 1.6, 1.5], "900 K": [1.6, 1.6, 1.6, 1.5]}, "highest_power_factor_over_relaxation_time_1e10_W_per_m_K2_s": {"300 K": 4.6, "600 K": 9.2, "900 K": 11}, "doping_at_that_power_factor_per_cm3": {"300 K": 1e+20, "600 K": 3e+20, "900 K": 4e+20}, "seebeck_coefficient_at_that_power_factor_microvolt_per_K": {"300 K": 146, "600 K": 170, "900 K": 184}, "gap_of_these_bands_eV": 2.25}, "structure": {"cell": {"a": 6.059, "b": 14.215, "c": 7.785, "beta": 105.29}, "sites": [["Na", "4e", 0.2471, 0.2098, 0.0674], ["Ba", "4e", 0.3319, 0.5816, 0.7266], ["Sb", "4e", 0.127, 0.5976, 0.1656], ["S", "4e", 0.1946, 0.0421, 0.8581], ["S", "4e", 0.2414, 0.7175, 0.3924], ["S", "4e", 0.2866, 0.1199, 0.3901]], "relaxed_in": "r²SCAN+rVV10", "starting_structure": "a measured one from the Crystallography Open Database"}, "ground_state": {"method": "r²SCAN+rVV10", "program": "dft", "energy_above_hull_meV_per_atom": 0, "magnetic_order": "none"}, "notes_on_the_results": {"notes": ["The bands have a gap of 2.25 eV, against a gap of 2.31 eV without spin–orbit coupling.", "The sums count the calculated bands' states within 1.2 eV of the band edges, with BoltzTraP2's limit on the Fermi function's argument (fd._FD_XMAX) set to 60. For the second set, our script finds the mean squared velocity at each energy in bins of 0.005 meV, on up to eight randomly shifted k-meshes.", "BoltzTraP2 interpolated the bands from 441 k-points that symmetry leaves distinct, and misses further points near the edges by about 1 meV. The crystal's lattice planes lie up to 14.2 Å apart, so each k-point near a band edge was put on a line of 16 across the zone, at right angles to those planes. As a check, the sums were repeated with lines of half as many, and with a Fourier series that is smoother from one line to the next, each time with other random shifts. That changes the given tables of Seebeck coefficients and conductivities by 5% or less, with a coefficient's size taken as at least 86 μV/K and at most 500. Any that it changes by over 5%, or doesn't give, is null, as is an axis's coefficient wherever its conductivity is. So is any mass or power factor that rests on one, or itself changes by over 10%, or whose best doping isn't settled."]}, "run_times": {"this_property": ["r²SCAN single point (24 atoms, 20 k-points): 15 s on 4 vCPUs (AMD EPYC).", "r²SCAN single point (24 atoms, 72 k-points): 23 s on 16 vCPUs (AMD EPYC).", "r²SCAN single point with band energies, 3 runs (24 atoms, 20 k-points): from 11 s (bands at 15 k-points) to 26 s (bands at 50 k-points) on 16 vCPUs (AMD EPYC), summing to 51 s.", "r²SCAN+SOC single point with band energies, 3 runs (24 atoms, 20 k-points): from 68 s (bands at 29 k-points) to 2.1 min (bands at 56 k-points) on 16 vCPUs (Intel Xeon), summing to 4.8 min.", "r²SCAN+SOC single point with band energies, 2 runs (24 atoms, 20 k-points, bands at 159 k-points): 5.1 to 7.8 min each on 16 vCPUs (Intel Xeon).", "BoltzTraP2, band interpolation and Boltzmann transport, 3 runs (24 atoms, 21 bands): from 17 s (237 irreducible k-points) to 23 s (441 irreducible k-points) on 4 vCPUs (AMD EPYC), summing to 61 s.", "Together these used 5.2 vCPU-hours."]}}